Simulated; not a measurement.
{"series": "on α-cristobalite SiO₂(101) with 4.9 single silanols per nm²: first Hf(MeCp)₂Me(OMe) binds at O–H and loses Me as CH₄; and in this step H₂O replaces the grafted group's L with OH, releasing HL", "what_changes": "which ligand L reacts", "about": "These values are gathered from the members' own records, and the series may have further members that aren't given here. A pair of members is compared in the methods that have both. The methods disagree on it if two put it in opposite orders, each by more than any stated margin, and it's otherwise too close to tell if one is within that margin. Signs are counted likewise. A percentage is null where the mean size is within the margin. Agreement between methods doesn't show that they're right.", "quantities": [{"quantity": "the barrier from the lowest earlier minimum on the surface to the saddle, in eV", "methods_and_checks": ["Plane-wave PAW DFT on slabs in the DFT code, with no zero-point terms. A learned potential proposed the structures, r²SCAN+rVV10 converged them, and any other method is a single point on those. This sort of step missed our check against measurements. Against 4 measured apparent activation energies, of silanes with silica's OH and of water with Al–CH₃, with zero-point terms added, r²SCAN+rVV10 was off by 0.27 eV on average (31% of their mean size), and too low in 2. On the same structures the error was 0.26 eV (30%) in HSE06-D3(BJ), 0.28 eV (33%) in rev-vdW-DF2, 0.48 eV (56%) in RPBE. Of 5 differences over 0.3 eV between those cases, r²SCAN+rVV10 had the right sign in 3, and was off by 0.45 eV (55%) on average. One reference was measured in supercritical CO₂, and one is our slope through two measured rates. No barrier of a metal precursor, or on a nitride, was checked. As a rough test of energies, one molecule's ligand exchanges in r²SCAN+rVV10 released this share of a whole cycle's measured heat, which includes the film's condensation: 72% for Al₂O₃. RPBE has no dispersion term, so can put a state that dispersion binds, as it does a large adsorbed molecule, far too high. The methods' agreement is therefore also counted without it."], "members": [{"member": "MeCp", "note": "Its own record lists a doubt.", "r²SCAN+rVV10": 1.17, "HSE06-D3(BJ)": 1.31, "rev-vdW-DF2": 1.13, "RPBE": 1.15, "ωB97M-V": 1.38}, {"member": "OMe", "note": "Its own record lists a doubt.", "r²SCAN+rVV10": 1.34, "HSE06-D3(BJ)": 1.48, "rev-vdW-DF2": 1.34, "RPBE": 1.65, "ωB97M-V": 1.45}], "agreement": {"margin": 0.03, "all methods but RPBE": {"on_each_member's_sign": {"agree": 2, "disagree": 0}, "on_each_pair's_order": {"agree": 1, "disagree": 0}}, "all methods": {"on_each_member's_sign": {"agree": 2, "disagree": 0}, "on_each_pair's_order": {"agree": 1, "disagree": 0}}, "HSE06-D3(BJ) against r²SCAN+rVV10": {"on_each_member's_sign": {"agree": 2, "disagree": 0}, "on_each_pair's_order": {"agree": 1, "disagree": 0}, "mean_difference": 0.14, "mean_absolute_difference_as_percent_of_the_mean_size": 11.2, "mean_absolute_difference_in_changes_between_members_as_percent_of_their_mean_size": 0.0}, "rev-vdW-DF2 against r²SCAN+rVV10": {"on_each_member's_sign": {"agree": 2, "disagree": 0}, "on_each_pair's_order": {"agree": 1, "disagree": 0}, "mean_difference": -0.02, "mean_absolute_difference_as_percent_of_the_mean_size": 1.6, "mean_absolute_difference_in_changes_between_members_as_percent_of_their_mean_size": 23.5}, "ωB97M-V against r²SCAN+rVV10": {"on_each_member's_sign": {"agree": 2, "disagree": 0}, "on_each_pair's_order": {"agree": 1, "disagree": 0}, "mean_difference": 0.16, "mean_absolute_difference_as_percent_of_the_mean_size": 12.7, "mean_absolute_difference_in_changes_between_members_as_percent_of_their_mean_size": 58.8}, "RPBE against r²SCAN+rVV10": {"on_each_member's_sign": {"agree": 2, "disagree": 0}, "on_each_pair's_order": {"agree": 1, "disagree": 0}, "mean_difference": 0.145, "mean_absolute_difference_as_percent_of_the_mean_size": 13.1, "mean_absolute_difference_in_changes_between_members_as_percent_of_their_mean_size": 194.1}}}, {"quantity": "the largest rise on the whole way from the reactants to the products, any desorption included, in eV", "methods_and_checks": ["Plane-wave PAW DFT on slabs in the DFT code, with no zero-point terms. A learned potential proposed the structures, r²SCAN+rVV10 converged them, and any other method is a single point on those. This sort of step missed our check against measurements. Against 4 measured apparent activation energies, of silanes with silica's OH and of water with Al–CH₃, with zero-point terms added, r²SCAN+rVV10 was off by 0.27 eV on average (31% of their mean size), and too low in 2. On the same structures the error was 0.26 eV (30%) in HSE06-D3(BJ), 0.28 eV (33%) in rev-vdW-DF2, 0.48 eV (56%) in RPBE. Of 5 differences over 0.3 eV between those cases, r²SCAN+rVV10 had the right sign in 3, and was off by 0.45 eV (55%) on average. One reference was measured in supercritical CO₂, and one is our slope through two measured rates. No barrier of a metal precursor, or on a nitride, was checked. As a rough test of energies, one molecule's ligand exchanges in r²SCAN+rVV10 released this share of a whole cycle's measured heat, which includes the film's condensation: 72% for Al₂O₃. RPBE has no dispersion term, so can put a state that dispersion binds, as it does a large adsorbed molecule, far too high. The methods' agreement is therefore also counted without it."], "members": [{"member": "MeCp", "note": "Its own record lists a doubt.", "r²SCAN+rVV10": 1.17, "HSE06-D3(BJ)": 1.31, "rev-vdW-DF2": 1.13, "RPBE": 1.15, "ωB97M-V": 1.38}, {"member": "OMe", "note": "Its own record lists a doubt.", "r²SCAN+rVV10": 1.34, "HSE06-D3(BJ)": 1.48, "rev-vdW-DF2": 1.34, "RPBE": 1.65, "ωB97M-V": 1.45}], "agreement": {"margin": 0.03, "all methods but RPBE": {"on_each_member's_sign": {"agree": 2, "disagree": 0}, "on_each_pair's_order": {"agree": 1, "disagree": 0}}, "all methods": {"on_each_member's_sign": {"agree": 2, "disagree": 0}, "on_each_pair's_order": {"agree": 1, "disagree": 0}}, "HSE06-D3(BJ) against r²SCAN+rVV10": {"on_each_member's_sign": {"agree": 2, "disagree": 0}, "on_each_pair's_order": {"agree": 1, "disagree": 0}, "mean_difference": 0.14, "mean_absolute_difference_as_percent_of_the_mean_size": 11.2, "mean_absolute_difference_in_changes_between_members_as_percent_of_their_mean_size": 0.0}, "rev-vdW-DF2 against r²SCAN+rVV10": {"on_each_member's_sign": {"agree": 2, "disagree": 0}, "on_each_pair's_order": {"agree": 1, "disagree": 0}, "mean_difference": -0.02, "mean_absolute_difference_as_percent_of_the_mean_size": 1.6, "mean_absolute_difference_in_changes_between_members_as_percent_of_their_mean_size": 23.5}, "ωB97M-V against r²SCAN+rVV10": {"on_each_member's_sign": {"agree": 2, "disagree": 0}, "on_each_pair's_order": {"agree": 1, "disagree": 0}, "mean_difference": 0.16, "mean_absolute_difference_as_percent_of_the_mean_size": 12.7, "mean_absolute_difference_in_changes_between_members_as_percent_of_their_mean_size": 58.8}, "RPBE against r²SCAN+rVV10": {"on_each_member's_sign": {"agree": 2, "disagree": 0}, "on_each_pair's_order": {"agree": 1, "disagree": 0}, "mean_difference": 0.145, "mean_absolute_difference_as_percent_of_the_mean_size": 13.1, "mean_absolute_difference_in_changes_between_members_as_percent_of_their_mean_size": 194.1}}}, {"quantity": "the saddle's energy from the gas, in eV", "methods_and_checks": ["Plane-wave PAW DFT on slabs in the DFT code, with no zero-point terms. A learned potential proposed the structures, r²SCAN+rVV10 converged them, and any other method is a single point on those. This sort of step missed our check against measurements. Against 4 measured apparent activation energies, of silanes with silica's OH and of water with Al–CH₃, with zero-point terms added, r²SCAN+rVV10 was off by 0.27 eV on average (31% of their mean size), and too low in 2. On the same structures the error was 0.26 eV (30%) in HSE06-D3(BJ), 0.28 eV (33%) in rev-vdW-DF2, 0.48 eV (56%) in RPBE. Of 5 differences over 0.3 eV between those cases, r²SCAN+rVV10 had the right sign in 3, and was off by 0.45 eV (55%) on average. One reference was measured in supercritical CO₂, and one is our slope through two measured rates. No barrier of a metal precursor, or on a nitride, was checked. As a rough test of energies, one molecule's ligand exchanges in r²SCAN+rVV10 released this share of a whole cycle's measured heat, which includes the film's condensation: 72% for Al₂O₃. RPBE has no dispersion term, so can put a state that dispersion binds, as it does a large adsorbed molecule, far too high. The methods' agreement is therefore also counted without it."], "members": [{"member": "MeCp", "note": "Its own record lists a doubt.", "r²SCAN+rVV10": 0.41, "HSE06-D3(BJ)": 0.56, "rev-vdW-DF2": 0.43, "RPBE": 0.79, "ωB97M-V": 0.7}, {"member": "OMe", "note": "Its own record lists a doubt.", "r²SCAN+rVV10": 0.58, "HSE06-D3(BJ)": 0.73, "rev-vdW-DF2": 0.64, "RPBE": 1.28, "ωB97M-V": 0.77}], "agreement": {"margin": 0.03, "all methods but RPBE": {"on_each_member's_sign": {"agree": 2, "disagree": 0}, "on_each_pair's_order": {"agree": 1, "disagree": 0}}, "all methods": {"on_each_member's_sign": {"agree": 2, "disagree": 0}, "on_each_pair's_order": {"agree": 1, "disagree": 0}}, "HSE06-D3(BJ) against r²SCAN+rVV10": {"on_each_member's_sign": {"agree": 2, "disagree": 0}, "on_each_pair's_order": {"agree": 1, "disagree": 0}, "mean_difference": 0.15, "mean_absolute_difference_as_percent_of_the_mean_size": 30.3, "mean_absolute_difference_in_changes_between_members_as_percent_of_their_mean_size": 0.0}, "rev-vdW-DF2 against r²SCAN+rVV10": {"on_each_member's_sign": {"agree": 2, "disagree": 0}, "on_each_pair's_order": {"agree": 1, "disagree": 0}, "mean_difference": 0.04, "mean_absolute_difference_as_percent_of_the_mean_size": 8.1, "mean_absolute_difference_in_changes_between_members_as_percent_of_their_mean_size": 23.5}, "ωB97M-V against r²SCAN+rVV10": {"on_each_member's_sign": {"agree": 2, "disagree": 0}, "on_each_pair's_order": {"agree": 1, "disagree": 0}, "mean_difference": 0.24, "mean_absolute_difference_as_percent_of_the_mean_size": 48.5, "mean_absolute_difference_in_changes_between_members_as_percent_of_their_mean_size": 58.8}, "RPBE against r²SCAN+rVV10": {"on_each_member's_sign": {"agree": 2, "disagree": 0}, "on_each_pair's_order": {"agree": 1, "disagree": 0}, "mean_difference": 0.54, "mean_absolute_difference_as_percent_of_the_mean_size": 109.1, "mean_absolute_difference_in_changes_between_members_as_percent_of_their_mean_size": 188.2}}}, {"quantity": "the adsorption energy, in eV", "methods_and_checks": ["Plane-wave PAW DFT on slabs in the DFT code, with no zero-point terms. A learned potential proposed the structures, r²SCAN+rVV10 converged them, and any other method is a single point on those. This sort of step missed our check against measurements. Against 4 measured apparent activation energies, of silanes with silica's OH and of water with Al–CH₃, with zero-point terms added, r²SCAN+rVV10 was off by 0.27 eV on average (31% of their mean size), and too low in 2. On the same structures the error was 0.26 eV (30%) in HSE06-D3(BJ), 0.28 eV (33%) in rev-vdW-DF2, 0.48 eV (56%) in RPBE. Of 5 differences over 0.3 eV between those cases, r²SCAN+rVV10 had the right sign in 3, and was off by 0.45 eV (55%) on average. One reference was measured in supercritical CO₂, and one is our slope through two measured rates. No barrier of a metal precursor, or on a nitride, was checked. As a rough test of energies, one molecule's ligand exchanges in r²SCAN+rVV10 released this share of a whole cycle's measured heat, which includes the film's condensation: 72% for Al₂O₃. RPBE has no dispersion term, so can put a state that dispersion binds, as it does a large adsorbed molecule, far too high. The methods' agreement is therefore also counted without it."], "members": [{"member": "MeCp", "note": "Its own record lists a doubt.", "r²SCAN+rVV10": -0.76, "HSE06-D3(BJ)": -0.75, "rev-vdW-DF2": -0.7, "RPBE": -0.36, "ωB97M-V": -0.68}, {"member": "OMe", "note": "Its own record lists a doubt.", "r²SCAN+rVV10": -0.76, "HSE06-D3(BJ)": -0.75, "rev-vdW-DF2": -0.7, "RPBE": -0.36, "ωB97M-V": -0.68}], "agreement": {"margin": 0.03, "all methods but RPBE": {"on_each_member's_sign": {"agree": 2, "disagree": 0}, "on_each_pair's_order": {"agree": 0, "disagree": 0, "too_close_to_tell": 1}}, "all methods": {"on_each_member's_sign": {"agree": 2, "disagree": 0}, "on_each_pair's_order": {"agree": 0, "disagree": 0, "too_close_to_tell": 1}}, "HSE06-D3(BJ) against r²SCAN+rVV10": {"on_each_member's_sign": {"agree": 2, "disagree": 0}, "on_each_pair's_order": {"agree": 0, "disagree": 0, "too_close_to_tell": 1}, "mean_difference": 0.01, "mean_absolute_difference_as_percent_of_the_mean_size": 1.3, "mean_absolute_difference_in_changes_between_members_as_percent_of_their_mean_size": null}, "rev-vdW-DF2 against r²SCAN+rVV10": {"on_each_member's_sign": {"agree": 2, "disagree": 0}, "on_each_pair's_order": {"agree": 0, "disagree": 0, "too_close_to_tell": 1}, "mean_difference": 0.06, "mean_absolute_difference_as_percent_of_the_mean_size": 7.9, "mean_absolute_difference_in_changes_between_members_as_percent_of_their_mean_size": null}, "ωB97M-V against r²SCAN+rVV10": {"on_each_member's_sign": {"agree": 2, "disagree": 0}, "on_each_pair's_order": {"agree": 0, "disagree": 0, "too_close_to_tell": 1}, "mean_difference": 0.08, "mean_absolute_difference_as_percent_of_the_mean_size": 10.5, "mean_absolute_difference_in_changes_between_members_as_percent_of_their_mean_size": null}, "RPBE against r²SCAN+rVV10": {"on_each_member's_sign": {"agree": 2, "disagree": 0}, "on_each_pair's_order": {"agree": 0, "disagree": 0, "too_close_to_tell": 1}, "mean_difference": 0.4, "mean_absolute_difference_as_percent_of_the_mean_size": 52.6, "mean_absolute_difference_in_changes_between_members_as_percent_of_their_mean_size": null}}}, {"quantity": "the reaction energy, in eV", "methods_and_checks": ["Plane-wave PAW DFT on slabs in the DFT code, with no zero-point terms. A learned potential proposed the structures, r²SCAN+rVV10 converged them, and any other method is a single point on those. This sort of step missed our check against measurements. Against 4 measured apparent activation energies, of silanes with silica's OH and of water with Al–CH₃, with zero-point terms added, r²SCAN+rVV10 was off by 0.27 eV on average (31% of their mean size), and too low in 2. On the same structures the error was 0.26 eV (30%) in HSE06-D3(BJ), 0.28 eV (33%) in rev-vdW-DF2, 0.48 eV (56%) in RPBE. Of 5 differences over 0.3 eV between those cases, r²SCAN+rVV10 had the right sign in 3, and was off by 0.45 eV (55%) on average. One reference was measured in supercritical CO₂, and one is our slope through two measured rates. No barrier of a metal precursor, or on a nitride, was checked. As a rough test of energies, one molecule's ligand exchanges in r²SCAN+rVV10 released this share of a whole cycle's measured heat, which includes the film's condensation: 72% for Al₂O₃. RPBE has no dispersion term, so can put a state that dispersion binds, as it does a large adsorbed molecule, far too high. The methods' agreement is therefore also counted without it."], "members": [{"member": "MeCp", "note": "Its own record lists a doubt.", "r²SCAN+rVV10": -0.07, "HSE06-D3(BJ)": -0.08, "rev-vdW-DF2": -0.2, "RPBE": -1.08, "ωB97M-V": 0.07}, {"member": "OMe", "note": "Its own record lists a doubt.", "r²SCAN+rVV10": -0.07, "HSE06-D3(BJ)": -0.09, "rev-vdW-DF2": -0.07, "RPBE": -0.41, "ωB97M-V": -0.03}], "agreement": {"margin": 0.03, "all methods but RPBE": {"on_each_member's_sign": {"agree": 0, "disagree": 1, "too_close_to_tell": 1}, "on_each_pair's_order": {"agree": 0, "disagree": 1}}, "all methods": {"on_each_member's_sign": {"agree": 0, "disagree": 1, "too_close_to_tell": 1}, "on_each_pair's_order": {"agree": 0, "disagree": 1}}, "HSE06-D3(BJ) against r²SCAN+rVV10": {"on_each_member's_sign": {"agree": 2, "disagree": 0}, "on_each_pair's_order": {"agree": 0, "disagree": 0, "too_close_to_tell": 1}, "mean_difference": -0.015, "mean_absolute_difference_as_percent_of_the_mean_size": 21.4, "mean_absolute_difference_in_changes_between_members_as_percent_of_their_mean_size": null}, "rev-vdW-DF2 against r²SCAN+rVV10": {"on_each_member's_sign": {"agree": 2, "disagree": 0}, "on_each_pair's_order": {"agree": 0, "disagree": 0, "too_close_to_tell": 1}, "mean_difference": -0.065, "mean_absolute_difference_as_percent_of_the_mean_size": 92.9, "mean_absolute_difference_in_changes_between_members_as_percent_of_their_mean_size": null}, "ωB97M-V against r²SCAN+rVV10": {"on_each_member's_sign": {"agree": 0, "disagree": 1, "too_close_to_tell": 1}, "on_each_pair's_order": {"agree": 0, "disagree": 0, "too_close_to_tell": 1}, "mean_difference": 0.09, "mean_absolute_difference_as_percent_of_the_mean_size": 128.6, "mean_absolute_difference_in_changes_between_members_as_percent_of_their_mean_size": null}, "RPBE against r²SCAN+rVV10": {"on_each_member's_sign": {"agree": 2, "disagree": 0}, "on_each_pair's_order": {"agree": 0, "disagree": 0, "too_close_to_tell": 1}, "mean_difference": -0.675, "mean_absolute_difference_as_percent_of_the_mean_size": 964.3, "mean_absolute_difference_in_changes_between_members_as_percent_of_their_mean_size": null}}}]}